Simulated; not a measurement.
{"formula": "C32H32N2O4Zn", "space_group": "C2", "property": "refractive index and optical absorption", "method": {"name": "r²SCAN+rVV10 by independent particles, moved to HSE06's gap, without excitons, local fields, phonons or spin–orbit coupling", "program": "dft", "known_error": "In our tests on three crystals of molecules or rare-gas atoms the refractive index was 6 to 9% too high, partly because their relaxed cells are denser than the measured ones."}, "notes": ["Local fields, which are strong in a molecule or a molecular ion, would lower the index most along its bonds, and can halve the birefringence, though they hardly changed a carbonate's.", "The onsets rest on HSE06's gap, which is too narrow in such crystals, and leave out excitons, which lower a real edge and so take back much of that error, or reverse it. In our two tests, that gap lay 0.3 and 0.4 eV above the measured edge of absorption.", "Coordinates of k are in the reciprocal axes of the conventional cell.", "The remaining notes are on the crystal's structure and ground state.", "In a crystal of molecules, the gap in r²SCAN+rVV10 was typically 35 to 45% narrower than by G₀W₀ in our tests."], "caution": "The crystal's structure or ground state is in some doubt; see the notes after the results.", "structure": {"cell": {"a": 17.445, "b": 8.312, "c": 12.057, "beta": 132.54}, "sites": [["N", "4c", 0.1338, -0.0091, 0.1448], ["H", "4c", 0.0538, 0.9111, 0.6151], ["H", "4c", -0.0074, 0.3435, 0.3238], ["H", "4c", 0.0616, 0.5577, 0.2692], ["H", "4c", 0.0635, 0.6796, 0.4591], ["H", "4c", 0.0556, 0.6663, -0.0103], ["H", "4c", 0.0936, 0.2573, 0.5882], ["H", "4c", 0.1657, 1.0212, 0.8679], ["H", "4c", 0.129, 0.4402, 0.1886], ["H", "4c", 0.1678, 0.3977, 0.0881], ["H", "4c", 0.1705, 0.551, 0.7296], ["H", "4c", 0.2439, 0.1369, 0.0891], ["H", "4c", 0.1802, 0.4675, 0.8736], ["H", "4c", 0.2273, 0.8032, 0.1792], ["H", "4c", 0.2445, 0.9018, 0.3585], ["H", "4c", 0.2662, 0.8049, 0.7337], ["H", "4c", 0.2391, 0.4191, 0.4471], ["Zn", "2a", 0, 0.107, 0], ["C", "4c", -0.0126, 0.6604, 0.7605], ["C", "4c", 0.013, 0.728, 0.3456], ["C", "4c", 0.052, 0.8572, 0.6951], ["C", "4c", 0.0519, 0.2512, 0.3753], ["C", "4c", 0.0529, 0.7219, 0.9057], ["C", "4c", 0.0665, 0.1794, 0.284], ["C", "4c", 0.1162, 0.9201, 0.84], ["C", "4c", 0.1176, 0.8532, 0.9472], ["C", "4c", 0.1078, 0.2037, 0.5216], ["C", "4c", 0.1459, 0.0589, 0.3541], ["C", "4c", 0.176, 0.9792, 0.2833], ["C", "4c", 0.1838, 0.0828, 0.5883], ["C", "4c", 0.1906, 0.911, 0.1086], ["C", "4c", 0.2029, 0.013, 0.5054], ["C", "4c", 0.1954, 0.4147, 0.1997], ["C", "4c", 0.2243, 0.5233, 0.8496], ["O", "4c", 0.0083, 0.2266, 0.1449], ["O", "4c", 0.2334, 0.0454, 0.7337]], "relaxed_in": "r²SCAN+rVV10", "starting_structure": "a measured one from the Crystallography Open Database"}, "values": {"refractive_index_at_long_wavelengths": 1.81, "electronic_permittivity": 3.27, "refractive_index_at_589_nm": 1.89, "refractive_index_at_589_nm_by_polarisation": {"nearly perpendicular to the bc plane": 1.77, "along b": 1.81, "at 7° from c": 2.09}, "birefringence_at_long_wavelengths": 0.281, "birefringence_at_589_nm": 0.316, "abbe_number": 8.8, "onset_of_direct_absorption_at_1_per_μm_eV": 2.97, "onset_above_band_gap_eV": 0.06, "onset_of_direct_absorption_at_10_per_μm_eV": 2.98, "direct_absorption_at_589_nm_per_μm": 0, "efficiency_of_an_ideal_solar_cell_0.5_μm_thick_by_direct_absorption_percent": 3.4}, "ground_state": {"method": "r²SCAN+rVV10", "program": "dft", "energy_above_hull_meV_per_atom": 184, "magnetic_order": "none"}, "notes_on_the_results": {"notes": ["Every transition is moved up by 0.75 eV, which makes the least direct gap 2.97 eV, as in HSE06. The band gap in HSE06 is 2.92 eV, and without phonons nothing is absorbed between the two.", "The transition across r²SCAN+rVV10's least direct gap, at a point near k = (0.44, 0, 0.06), is weak: its Kane energy 2|p|²/m is 0.19 eV, as a mean over polarisations. The first transition at that point whose mean Kane energy is 1 eV or more lies 1.73 eV higher. But absorption is strong just above that gap, so the transition across the least direct gap doesn't describe the edge.", "Some polarisation reaches 1 per μm at 2.97 eV, and at 3.12 eV all of them do, a spread of 0.15 eV. The first polarisation lies along b and the last nearly perpendicular to the ab plane, 90° apart.", "Up to 10 eV, the mean ε₂, smoothed by 0.1 eV, has peaks of 2.2 at 3.1 eV, 3.0 at 4.7 eV and 7.2 at 6.0 eV.", "Sunlight (AM1.5G) offers 2.4 mA/cm² above the band gap of 2.92 eV, of which a film 500 nm thick on a mirror, with no reflection at its front, absorbs 1.4 by direct transitions. With only the radiative loss of a perfect absorber with that gap, a film's efficiency would be 3.4%.", "The remaining notes are on the crystal's structure and ground state.", "The crystal's relaxation moved far from the starting structure.", "Its volume ends 8% smaller than in the measured structure from which it began. The calculation leaves out thermal and zero-point expansion."]}, "run_times": {"this_property": ["HSE06 single point with band energies (71 atoms, 18 k-points, bands at 6 k-points): 1.7 min on 32 vCPUs (Intel Xeon).", "r²SCAN+rVV10 single point with independent-particle optics (71 atoms, 36 k-points, 265 bands, k·p interpolation between the k-points): 53 s on 16 vCPUs (AMD EPYC).", "r²SCAN+rVV10 single point with independent-particle optics (71 atoms, 36 k-points, 1 k-point for the optics, 90 empty bands): 37 s on 16 vCPUs (AMD EPYC).", "Together these used 78 vCPU-minutes."]}}